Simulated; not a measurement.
{"formula": "LiYI4", "space_group": "P2/m", "property": "one free layer's structure and bands, and the energy to peel it off the crystal", "method": {"name": "r²SCAN+rVV10, with HSE06 for the gap that is marked so", "program": "dft", "known_error": "In our tests its exfoliation energies lay within the wide scatter of measurements for three crystals and 35% under the one measurement for a fourth, the gaps of 11 monolayers were on average a fifth narrower than tunnelling spectra give on a substrate (which itself narrows them), and the ionisation energies of three dichalcogenides were within 0.15 eV of the usual values on a substrate, so that with the narrow gaps their affinities came out 0.4 to 0.6 eV too large, while wide-gap BN's ionisation energy was 1.5 eV too small. Those tests were all without HSE06."}, "notes": ["X lies along the layer's a, and Y along its b.", "The layer's other figures leave out spin–orbit coupling.", "The shortest contact between the crystal's layers is I–I.", "The layer was relaxed with about 14 Å of vacuum between its images, keeping its symmetry, and wasn't tested for distortions or unstable vibrations. Its cell is converged to about 0.3% by its stress, with any steps made between relaxations in fixed cells.", "The space group and the ground state are the bulk crystal's, as are the sizes of the errors in the later notes, though their warnings about the method hold for the layer too.", "The remaining notes are on the crystal's structure and ground state.", "The gap of a halide in r²SCAN+rVV10 is typically 25 to 35% too narrow, by our tests.", "With spin–orbit coupling a gap in r²SCAN+rVV10 is usually too narrow, so it needn't be nearer the real one than the gap without."], "caution": "Some of these results are doubtful; see the notes after them.", "values": {"exfoliation_energy_meV_per_Å2": 11.3, "exfoliation_energy_meV_per_atom": 60, "exfoliation_energy_from_a_better_stacking_meV_per_Å2": 12.0, "layer_band_gap_eV": 2.65, "layer_gap_is_direct": null, "layer_least_direct_gap_eV": 2.67, "layer_least_direct_gap_at": "Y", "layer_band_gap_hse06_eV": 3.23, "layer_band_gap_with_spin_orbit_eV": 2.38, "layer_ionisation_energy_eV": 6.64, "layer_electron_affinity_eV": 3.99, "layer_magnetic_order": "none", "layer_thickness_between_outermost_nuclei_Å": 3.59, "layer_strain_when_freed_percent": {"least": 0.0, "greatest": 0.2}, "layer_spacing_in_the_crystal_Å": 6.96, "shortest_contact_between_layers_Å": 4.25}, "structure": {"free_layer": {"layer_group_in_its_standard_setting": "p2/m11", "cell": {"a": 4.312, "b": 7.399, "gamma": 90.0}, "columns": ["element", "x", "y", "height_Å"], "atoms": [["Li", 0.0, 0.0, 0.0], ["Y", 0.5, 0.5, 0.0], ["I", 0.0, 0.3365, -1.795], ["I", 0.5, 0.8346, -1.655], ["I", 0.5, 0.1654, 1.655], ["I", 0.0, 0.6635, 1.795]], "relaxed_in": "r²SCAN+rVV10"}, "bulk_crystal": {"cell": {"a": 7.384, "b": 4.311, "c": 7.351, "beta": 108.86}, "sites": [["Li", "1a", 0, 0, 0], ["Y", "1e", 0.5, 0.5, 0], ["I", "2m", 0.2533, 0, 0.7424], ["I", "2n", 0.2414, 0.5, 0.2382]], "relaxed_in": "r²SCAN+rVV10", "starting_structure": "a calculated one from the Alexandria database"}}, "ground_state": {"method": "r²SCAN+rVV10", "program": "dft", "energy_above_hull_meV_per_atom": 10, "magnetic_order": "none"}, "notes_on_the_results": {"notes": ["By an estimate from runs of rigid layers, the crystal would gain 0.7 meV/Å² by sliding its layers to another stacking.", "The layer's gap comes out indirect, with its valence top at Y and its conduction bottom at Γ, but by under 0.1 eV, too little for the method to settle.", "In HSE06, by the DFT code, at the same positions and without spin–orbit coupling, the layer's gap is 3.23 eV, direct or nearly so. The crystal's gap in HSE06 is 3.01 eV.", "In the DFT code's r²SCAN+rVV10, the layer's gap is 2.38 eV with spin–orbit coupling and 2.65 eV without."]}, "run_times": {"this_property": ["r²SCAN+rVV10 single point, 11 runs (6 atoms): from 6 s (72 k-points) to 14 s (18 k-points, cell with vacuum) on 4 vCPUs (Intel Xeon), summing to 1.8 min.", "r²SCAN+rVV10 relaxation in a fixed cell, 4 runs (6 atoms, 18 k-points, cell with vacuum): from 14 s to 24 s (both of those: 4 steps) on 4 vCPUs (Intel Xeon), summing to 75 s.", "r²SCAN+rVV10 single point with band energies, 2 runs (6 atoms, bands at 45 k-points, cell with vacuum): 8 s (18 k-points) and 8 s (16 k-points) on 16 vCPUs (AMD EPYC).", "r²SCAN+rVV10 single point with band energies, 3 runs (6 atoms, cell with vacuum): from 14 s (16 k-points, bands at 10 k-points) to 27 s (16 k-points, bands at 37 k-points) on 4 vCPUs (Intel Xeon), summing to 58 s.", "HSE06 single point with band energies (6 atoms, 18 k-points, bands at 4 k-points): 28 s on 32 vCPUs (Intel Xeon).", "HSE06 single point with band energies (6 atoms, 48 k-points, bands at 3 k-points): 10 s on 16 vCPUs (AMD EPYC).", "r²SCAN+rVV10+SOC single point with band energies, 2 runs (6 atoms, 15 k-points, cell with vacuum): 7 s (with a search for the band edges over many further k-points) and 10 s (bands at 12 k-points) on 16 vCPUs (AMD EPYC).", "Together these used 43 vCPU-minutes."]}}